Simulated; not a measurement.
{"formula": "ErPdAl", "space_group": "P-62m", "property": "electron–phonon coupling and superconductivity", "method": {"name": "Harmonic phonons and their coupling to the electrons by linear response in r²SCAN, without spin–orbit coupling, and then the isotropic Eliashberg equations, with an assumed μ* of 0.13, the conventional value (arXiv:cond-mat/9604124), which we take at the phonons' root mean square energy", "program": "our DFT code", "known_error": "In our tests on 39 superconductors it gave 0.3 to 5.5 times the measured transition temperature, and typically 1.3 times, on 20 its λ was typically 1.5 times the value inferred from experiment, and a few metals that hardly superconduct, or don't, got transitions of up to 12 K, but no crystal in those tests has 4f moments."}, "notes": ["The mesh of phonons stands for a supercell 12 Å wide. The electrons' smearing of 0.4 eV, with which the phonons were calculated, can hide a weak charge-density wave. For the sums over the Fermi surface, the phonons and their coupling were interpolated onto a much denser mesh.", "The 4f moments of Er, which would break the pairs and could remove any transition, are left out.", "Our own script gets the gap at 0 K, which is Δ and not 2Δ, from the isotropic transition by Mitrović's fit, the coherence length from that gap, and the penetration depth from λ and the plasma energy, as means over directions for a crystal without defects.", "The remaining notes are on the crystal's structure and ground state.", "A real form can lie above another if it is made at high pressure or temperature. DFT can also misrank two forms, as r²SCAN puts rutile above anatase, and hcp Co above bcc.", "Er is calculated as trivalent, with its 4f electrons held in the core, so their moment and levels are left out. Its PAW file is pslibrary's, regenerated with an added f projector that was set by agreement with VASP."], "caution": "Some of these results are doubtful; see the notes after them.", "structure": {"cell": {"a": 7.16, "c": 3.915}, "sites": [["Er", "3f", 0.4159, 0, 0], ["Pd", "1a", 0, 0, 0], ["Pd", "2d", "1/3", "2/3", 0.5], ["Al", "3g", 0.7601, 0, 0.5]], "relaxed_in": "r²SCAN", "starting_structure": "a calculated one from the Materials Project"}, "values": {"electron_phonon_coupling_lambda": 0.48, "lambda_by_the_element_that_moves": {"Er": 0.22, "Pd": 0.17, "Al": 0.09}, "three_lowest_branches_share_of_lambda_percent": 28, "most_strongly_coupled_share_of_the_zone_that_gives_half_of_lambda_percent": 44, "superconducting_temperature_without_4f_moments_K": 0.68, "superconducting_temperature_at_other_mu_star_without_4f_moments_K": {"0.10": 1.2, "0.16": 0.33}, "superconducting_temperature_anisotropic_without_4f_moments_K": 0.75, "superconducting_temperature_by_mcmillans_formula_without_4f_moments_K": 0.82, "superconducting_temperature_by_allen_and_dynes_formula_without_4f_moments_K": 0.83, "superconducting_gap_without_4f_moments_meV": 0.1, "london_penetration_depth_without_4f_moments_nm": 53, "coherence_length_without_4f_moments_nm": 690, "sommerfeld_coefficient_with_phonon_enhancement_mJ_per_K2_per_mol_of_formula_units": 6.3, "states_of_both_spins_at_fermi_level_per_eV_per_atom": 0.6, "plasma_energy_eV": 4.5, "root_mean_square_fermi_speed_1e6_m_per_s": 0.5, "coupling_weighted_logarithmic_mean_phonon_energy_meV": 11, "coupling_weighted_root_mean_square_phonon_energy_meV": 16, "lambda_times_mean_square_phonon_energy_meV2": 120, "phonon_energy_below_which_half_of_lambda_lies_meV": 11, "highest_phonon_energy_meV": 35}, "ground_state": {"method": "r²SCAN", "program": "our DFT code", "energy_above_hull_meV_per_atom": 13, "magnetic_order_without_4f_moments": "none"}, "notes_on_the_results": {"notes": ["The anisotropic transition temperature is from equations that let the gap vary over the Fermi surface, and follow the density of states away from the Fermi level. At a quarter of that temperature, the middle 90% of the states at the Fermi level have gaps of 0.082 to 0.147 meV, a spread of 60% of their mean. With a transition under 1 K, that spread is unsure, and isn't among the values.", "With an eighth of the points on the mesh for the Fermi surface, λ comes out within 1%, and the transition within 0.1 K. The full mesh's density of states is within 3% of the converged one. The phonons' own mesh wasn't refined. At q = (0, 0, 0.5) and q = (0.5, 0, 0.5) in the reciprocal axes of the cell that is given, where a distortion would double the primitive cell, the phonons are merely interpolated, so an instability there could be missed.", "The remaining notes are on the crystal's structure and ground state.", "The crystal lies 13 meV per atom above another structure of this formula, one from the Materials Project in space group Pnma."]}, "run_times": {"this_property": ["Our DFT code, r²SCAN single point, 2 runs (9 atoms): 14 s (96 k-points) and 33 s (637 k-points) on 4 vCPUs (Intel Xeon).", "Our DFT code, r²SCAN relaxation (9 atoms, 270 k-points, 9 steps): 60 s on 4 vCPUs (Intel Xeon).", "Our DFT code, r²SCAN relaxation (9 atoms, 637 k-points, 5 steps): 21 s on 16 vCPUs (Intel Xeon).", "Our DFT code, r²SCAN DFPT electron–phonon coupling with its ground state, Boltzmann resistivity and Eliashberg equations (9 atoms, 324 k-points, 12-point q-mesh, 6,144-point fine k- and q-mesh): 10 min on 60 vCPUs (Intel Xeon).", "Together these used 11 vCPU-hours."]}}